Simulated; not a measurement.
{"formula": "V13Al3", "space_group": "Amm2", "property": "Bader charges", "method": {"name": "r²SCAN, with Bader's analysis of the density", "program": "our DFT code", "known_error": "In our tests on over 100 crystals, our DFT code's and VASP's mean charges of an element differed by 0.01 e in the median, and by about 0.3 e at most, in perchlorates, where our DFT code's match a calculation with all the electrons."}, "notes": ["Sites are numbered by element in the order of the structure's list, and are given only where an element's atoms differ by 0.05 e or more.", "A Bader charge is not an oxidation state: in a salt it's usually smaller, and in an alloy it also counts how the atoms share the space.", "Our own script averages the atoms' charges, and gives any maximum of the density on a bond between two like atoms of a non-metal or metalloid to those atoms.", "Electrons between the atoms, as in an electride, count as an atom's unless the density has a maximum there.", "The remaining notes are on the crystal's structure and ground state.", "r²SCAN can give a metal moments that are too large, or that the real one lacks, and can choose the wrong order."], "structure": {"cell": {"a": 6.088, "b": 8.543, "c": 8.501}, "sites": [["V", "2a", 0, 0, -0.0014], ["V", "2a", 0, 0, 0.4826], ["V", "2b", 0.5, 0, 0], ["V", "4c", 0.2471, 0, 0.2376], ["V", "4d", 0, 0.2417, 0.2363], ["V", "4e", 0.5, 0.2398, 0.2393], ["V", "8f", 0.2471, 0.248, 0.9917], ["Al", "2b", 0.5, 0, 0.4853], ["Al", "4c", 0.249, 0, 0.7441]], "relaxed_in": "r²SCAN", "starting_structure": "a calculated one from the Alexandria database"}, "values": {"mean_charges_e": {"V": 0.07, "Al": -0.31}, "charges_of_unlike_sites_e": {"V1": -0.01, "V2": 0.05, "V3": 0.08, "V4": 0.02, "V5": 0.08, "V6": 0.08, "V7": 0.11, "Al1": -0.26, "Al2": -0.33}, "mean_basin_volumes_Å3": {"V": 13.5, "Al": 15.3}}, "ground_state": {"method": "r²SCAN", "program": "our DFT code", "energy_above_hull_meV_per_atom": 87, "magnetic_order": "ferrimagnetic"}, "notes_on_the_results": {"notes": ["The remaining notes are on the crystal's structure and ground state.", "Another structure of this formula, one built by analogy with a form of V₁₃Ga₃, in space group Amm2 too but with its atoms arranged differently, lies 60 meV per atom below the crystal."]}, "run_times": {"this_property": ["Our DFT code, r²SCAN single point with Bader charges (16 atoms, 384 k-points, spin-polarised): 2.4 min on 16 vCPUs (AMD EPYC)."]}}